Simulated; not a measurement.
{"formula": "TaNb3V8", "space_group": "P3m1", "property": "relaxed structure and formation energy", "method": {"name": "r²SCAN", "program": "dft", "known_error": "On alloys and other crystals with few anions or none in our tests, it missed measured formation enthalpies by 0.05 eV per atom and volumes by 1.5% on average. Its competing phases and elements may have used any of our builds. Put on one zero, their energies agreed within 0.13 meV per atom in nine of ten, but about one magnetic run in fifty ended in another state."}, "notes": ["A learned potential took the relaxation's first steps, and DFT finished it. No distortion of lower symmetry was looked for, except any that an order of spins or orbitals brings, so the crystal may be unstable against one.", "The values with spin–orbit coupling rest on a further run, with no atom moved. All the others leave it out.", "The hull is built from a list of measured and predicted phases of these elements, in the same method. Most of those were relaxed by a learned potential and then loosely by DFT, which in a few left the potential's cell as it was.", "In our tests the cohesive energies of 22 transition metals missed by 0.4 eV per atom on average, and a compound carries its elements' errors in proportion.", "The states at the Fermi level are averaged over about 0.1 eV.", "A label such as Nb1 counts that element's sites, in the structure's order.", "The formation energy is relative to bcc Ta, bcc Nb and bcc V.", "Our list of phases has no other structure of this formula, so none was compared."], "structure": {"cell": {"a": 5.082, "c": 8.065}, "sites": [["Ta", "1a", 0, 0, 0], ["Nb", "1a", 0, 0, 0.3755], ["Nb", "1b", "1/3", "2/3", 0.4993], ["Nb", "1b", "1/3", "2/3", 0.8772], ["V", "1c", "2/3", "1/3", 0.4376], ["V", "1c", "2/3", "1/3", 0.9378], ["V", "3d", 0.4974, 0.5026, 0.1871], ["V", "3d", 0.8361, 0.1639, 0.6885]], "relaxed_in": "r²SCAN", "before_relaxation": {"source": "a calculated one from the Open Quantum Materials Database", "space_group": "P3m1", "cell": {"a": 5.074, "c": 8.098}, "sites": [["Ta", "1a", 0, 0, 0], ["Nb", "1a", 0, 0, 0.375], ["Nb", "1b", "1/3", "2/3", 0.4992], ["Nb", "1b", "1/3", "2/3", 0.8767], ["V", "1c", "2/3", "1/3", 0.4374], ["V", "1c", "2/3", "1/3", 0.9376], ["V", "3d", 0.4973, 0.5027, 0.1869], ["V", "3d", 0.8362, 0.1638, 0.6882]]}}, "values": {"formation_energy_eV_per_atom": -0.081, "energy_above_hull_meV_per_atom": 0, "cohesive_energy_eV_per_atom": 5.47, "band_gap_eV": 0.0, "states_at_fermi_level_per_eV_per_atom": 0.85, "unenhanced_sommerfeld_coefficient_mJ_per_K2_per_mol_of_atoms": 2.0, "density_g_per_cm3": 7.98, "volume_Å3_per_atom": 15.03, "magnetic_order": "none", "formation_energy_with_spin_orbit_eV_per_atom": -0.082, "band_gap_with_spin_orbit_eV": 0.0, "states_at_fermi_level_with_spin_orbit_per_eV_per_atom": 0.85, "dimensions_of_bonding": 3, "is_polar": true, "nearest_neighbours_Å": {"V–V": 2.5, "Nb–V": 2.89, "Ta–V": 2.9}, "neighbours": {"Ta": "12 V (3 at 2.90, 6 at 2.96 and 3 at 2.98 Å) and 4 Nb (1 at 3.03 and 3 at 3.10 Å)", "Nb1": "12 V (3 at 2.91, 6 at 2.96 and 3 at 2.98 Å), 1 Ta at 3.03 Å and 3 Nb at 3.10 Å", "Nb2": "12 V (3 at 2.90, 6 at 2.96 and 3 at 2.98 Å) and 4 Nb (1 at 3.05 and 3 at 3.10 Å)", "Nb3": "12 V (3 at 2.89, 6 at 2.96 and 3 at 2.97 Å), 1 Nb at 3.05 Å and 3 Ta at 3.10 Å", "V1": "6 V at 2.51 Å and 6 Nb at 2.98 Å [icosahedron]", "V2": "6 V at 2.50 Å, 3 Nb at 2.97 Å and 3 Ta at 2.98 Å [icosahedron]", "V3": "6 V (3 at 2.50, 1 at 2.51 and 2 at 2.58 Å), 4 Nb (1 at 2.89, 1 at 2.90 and 2 at 2.96 Å) and 2 Ta at 2.96 Å [icosahedron]", "V4": "6 V (3 at 2.50, 1 at 2.51 and 2 at 2.58 Å), 1 Ta at 2.90 Å and 5 Nb (1 at 2.91 and 4 at 2.96 Å) [icosahedron]"}, "lowest_mixture_of_other_formulas": [{"formula": "NbV2", "space_group": "P6_3/mmc", "share_of_atoms": 0.75, "formation_energy_eV_per_atom": -0.063, "structure_is_by_analogy": true}, {"formula": "TaV2", "space_group": "P6_3/mmc", "share_of_atoms": 0.25, "formation_energy_eV_per_atom": -0.136, "structure_is_by_analogy": true}], "energy_above_that_mixture_meV_per_atom": 0}, "notes_on_the_results": {"notes": ["The TaV₂ in the mixture lies 15 meV per atom below a measured form, which is in space group Fd-3m (COD 1527465).", "The relaxed crystal is itself among the listed phases, one from OQMD.", "No lower state came from starting with parallel or opposed spins."]}, "run_times": {"relaxation_and_ground_state": ["The learned potential PET-OMat, first guess at the structure, which DFT may not use (12 atoms): 9 s on 4 vCPUs (AMD EPYC).", "r²SCAN single point, 15 runs (12 atoms): from 8 s (240 k-points, light settings) to 37 s (240 k-points, spin-polarised, light settings) on 4 vCPUs (AMD EPYC), summing to 5.3 min.", "r²SCAN single point, 5 runs (spin-polarised, light settings): from 17 s (12 atoms, 240 k-points) to 59 s (24 atoms, 144 k-points) on 16 vCPUs (AMD EPYC), summing to 2.6 min.", "r²SCAN relaxation (12 atoms, 288 k-points, 5 steps): 16 s on 16 vCPUs (AMD EPYC).", "r²SCAN single point with band energies (12 atoms, 288 k-points, bands at 173 k-points): 19 s on 16 vCPUs (AMD EPYC).", "r²SCAN single point with density of states (12 atoms, 144 k-points, 1,152-point k-mesh for the density of states): 12 s on 16 vCPUs (AMD EPYC).", "r²SCAN+SOC single point with density of states (12 atoms, 144 k-points, 1,152-point k-mesh for the density of states): 39 s on 16 vCPUs (AMD EPYC).", "Together these used 87 vCPU-minutes."]}}